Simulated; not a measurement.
{"molecule": "AsMe2(NHMe)", "what": "The cross section and rate for the ionisation of dimethyl(methylamino)arsine by electrons, with its polarisability, in the gas", "formula": "C3H10AsN", "ligands": {"Me": "methyl", "NHMe": "methylamido"}, "about": "Each species is calculated as one molecule in vacuum, in its lowest form found. Molecules are chosen to fill series, and some have never been made.", "series": ["The ions of MMe2(NHMe), in the gas", "The ions of As(NHMe)X2, in the gas", "The ions of AsMe2X, in the gas", "The ions of AsMe₃₋ₙ(NHMe)ₙ, in the gas"], "method": {"structure": "The lowest form found of the neutral, a singlet, from starts that the learned potential OrbMol-v2 proposed. It was relaxed in ωB97X-D3(BJ), in PySCF.", "cross_section": "The binary-encounter-Bethe (BEB) model of Kim and Rudd (Phys. Rev. A 50, 3954), a formula with no fitted constant, on the binding and kinetic energies of Hartree–Fock orbitals from PySCF 2.15.1. Those are in def2-TZVP. The level with the largest share (62%) of the orbital that ωB97X-D3(BJ)'s ion lacks is moved to ωB97M-V's vertical ionisation energy, as is any that lies above that, and the others keep Hartree–Fock's energies, which are often too deep. The rates depend strongly on those levels, so they're rougher than the peak. It's the total over all the ions that a collision gives, but leaves out excitation followed by autoionisation. Orbitals of like energies are listed together. Atoms beyond Ne have that basis uncontracted, and SBKJC core potentials, after Huo and Kim (Chem. Phys. Lett. 319, 576). Ionisation from those cores is left out.", "on_G₀W₀'s_levels": "The same sum, on ωB97X-D3(BJ)'s orbitals in that basis, with their binding energies from PySCF's G₀W₀ (density-fitted, by analytic continuation), and with no level moved. Each estimates a band of the photoelectron spectrum, without spin–orbit coupling, though beyond about 20 eV a real band often breaks up into satellites. Levels that DFT puts deeper than 40 eV only keep DFT's energies, and are marked so. A level's make-up is Löwdin's, in the free atoms' orbitals.", "dipole_and_polarisability": "ωB97M-V without its VV10 term, in PySCF, with all electrons in x2c-TZVPPall and diffuse functions. The polarisability is the electronic part alone, from the dipole in small static fields."}, "checks_against_measurements": ["On 13 measured peak cross sections of main-group molecules (etchants, CO2 and halides of Si, Ga, Ge and Sn), BEB on Hartree–Fock's levels is off by a mean of 1.54 Å² (20.6%), and it misses the limits that were set beforehand (20% in values, 50% in their differences, and 85% of those with the right sign). Its mean signed error is -9.8%, and its largest is 3.71 Å². Its differences between related molecules are 38% off, and 10 of the 11 that are clearly not zero have the right sign. On those 13, BEB on G₀W₀'s levels is off by 22.7%, and misses the limits too. On 7 more (alcohols, oxides of nitrogen and C2H2), which are too few to judge, the two are off by 12.5% and 20.6%, or 16.1% and 19.5% with a rough value for SiMe4.", "The rates, and the cross sections away from the peak, aren't checked.", "On 240 measured photoelectron bands up to 20 eV, of 50 small closed-shell molecules with no metal (matched in order), G₀W₀ is off by a mean of 0.24 eV (1.6%) and at most 1.0 eV, which passes the limit of 3% that was set beforehand. On 58 measured first bands of closed shells, many with heavy atoms, G₀W₀ is off by a mean of 0.15 eV (1.3%) and at most 0.5 eV, which passes the limit of 3% that was set beforehand. Radicals' aren't checked.", "On 16 measured polarisabilities (of hydrides, halides, three metallocenes and OsO4), ωB97M-V is off by a mean of 0.31 Å³ (3.6%), which passes the limit of 6% that was set beforehand, as do its trends. It had no case like this one, so this counts as unchecked."], "vertical_ionisation_energy_eV": {"ωB97M-V": 8.57, "PBE0-D3(BJ)": 8.38, "r²SCAN-D4": 8.26, "B2GP-PLYP-D3(BJ)": 8.61, "CCSD(T)": 8.7}, "Hartree–Fock_orbitals_[binding_eV,kinetic_eV,electrons]": [[9.1, 20.9, 2], [9.9, 40.4, 2, "moved to the ionisation energy"], [12.0, 28.4, 2], [13.0, 33.0, 2], [14.8, 27.2, 6], [15.6, 27.4, 4], [16.2, 25.5, 2], [17.2, 29.9, 2], [19.8, 24.6, 2], [24.3, 36.5, 2], [25.1, 33.3, 2], [26.6, 28.4, 2], [31.7, 45.1, 2], [305.5, 435.9, 6], [422.8, 601.9, 2]], "BEB_cross_section_Å²": {"10 eV": 0.426, "12 eV": 1.18, "15 eV": 2.59, "20 eV": 5.91, "30 eV": 10.7, "50 eV": 14.5, "70 eV": 15.2, "100 eV": 14.6, "200 eV": 11.4, "500 eV": 6.56, "1000 eV": 3.95}, "its_peak": {"eV": 70, "Å²": 15.2}, "BEB_rate_coefficient_for_Maxwellian_electrons_m³_per_s": {"kT = 2 eV": {"value": 6e-16, "with_the_methods'_highest_and_lowest_ionisation_energies": [5.8e-16, 6.6e-16]}, "kT = 3 eV": {"value": 4e-15, "with_the_methods'_highest_and_lowest_ionisation_energies": [3.9e-15, 4.3e-15]}, "kT = 5 eV": {"value": 2.3e-14, "with_the_methods'_highest_and_lowest_ionisation_energies": [2.3e-14, 2.4e-14]}, "kT = 10 eV": {"value": 1.1e-13, "with_the_methods'_highest_and_lowest_ionisation_energies": [1.1e-13, 1.1e-13]}}, "on_G₀W₀'s_levels": {"G₀W₀_levels_[binding_eV,kinetic_eV,electrons,make-up]": [[8.8, 29.6, 2, "37% As 4p, 32% N 2p"], [9.0, 34.8, 2, "40% N 2p, 23% As 4p"], [11.4, 28.7, 2, "51% C 2p, 23% As 4p"], [12.2, 33.5, 2, "32% C 2p, 27% N 2p"], [13.9, 27.7, 6, "57% C 2p, 36% H 1s"], [14.6, 27.5, 4, "52% C 2p, 30% H 1s"], [15.1, 26.7, 2, "51% C 2p, 26% H 1s"], [15.9, 30.2, 2, "36% C 2p, 29% N 2p"], [18.1, 26.0, 2, "27% As 4s, 25% C 2p"], [21.7, 37.2, 2, "33% H 1s, 33% C 2s"], [22.1, 34.2, 2, "52% C 2s, 38% H 1s"], [23.2, 28.4, 2, "44% C 2s, 28% H 1s"], [27.1, 45.1, 2, "48% N 2s"], [279.5, 435.5, 6, "99% C 1s", "DFT's"], [391.6, 601.4, 2, "100% N 1s", "DFT's"]], "BEB_cross_section_Å²": {"10 eV": 0.384, "12 eV": 1.16, "15 eV": 2.86, "20 eV": 6.66, "30 eV": 11.9, "50 eV": 15.9, "70 eV": 16.6, "100 eV": 15.9, "200 eV": 12.3, "500 eV": 7.04, "1000 eV": 4.23}, "its_peak": {"eV": 68, "Å²": 16.6}, "BEB_rate_coefficient_for_Maxwellian_electrons_m³_per_s": {"kT = 2 eV": 6.1e-16, "kT = 3 eV": 4.2e-15, "kT = 5 eV": 2.5e-14, "kT = 10 eV": 1.2e-13}, "agreement": "Its first level, at 8.83 eV, is 3% above ωB97M-V's vertical ionisation energy. Its peak is 9% above that on Hartree–Fock's levels, and its rate at kT = 3 eV is 6% above theirs."}, "in_ωB97M-V": {"dipole_moment_D": 1.11, "mean_polarisability_Å³": 12.0}, "atoms_in_ωB97X-D3(BJ)_Å": "As 0.000 0.000 0.000; C -1.281 1.436 -0.380; H -1.288 2.129 0.475; H -1.018 1.999 -1.288; H -2.291 1.015 -0.492; C 1.610 1.074 -0.249; H 1.601 1.616 -1.206; H 1.681 1.805 0.570; H 2.489 0.415 -0.213; C -0.159 -0.242 -2.874; N 0.048 -0.917 -1.603; H 0.534 0.609 -2.961; H -1.185 0.147 -3.023; H 0.068 -0.928 -3.706; H -0.488 -1.770 -1.533", "run_times": ["ωB97X-D3(BJ) relaxations of a neutral species, with its vibrations, and its single points in four functionals and with spin–orbit coupling, and its ions at that structure, its Hartree–Fock orbitals and its dipole in small fields, in PySCF (15 atoms): 735 s on 4 vCPUs (Intel Xeon).", "ωB97X-D3(BJ) single points of a neutral and its cation, with the neutral's Hartree–Fock orbitals and G0W0 levels, in PySCF (15 atoms): 56 s on 4 vCPUs (Intel Xeon)."]}